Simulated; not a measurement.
{"formula": "CsLu7S11", "space_group": "Cmce", "property": "relaxed structure and ground state", "method": {"name": "rVV10", "program": "VASP 6.6.1", "in_general": "The crystal is relaxed with density functional theory in VASP, a plane-wave PAW code, using rVV10, a nonlocal van der Waals functional, with spin. DFT starts from a learned potential's guess (PET-MAD or PET-OMat) where that lies near the starting structure, and from the starting structure too where the guess goes far. A few collinear magnetic orders are tried wherever a moment survives, and the relaxation keeps the starting symmetry unless such an order lowers it. All this is at 0 K, for perfectly ordered crystals, without zero-point energy, spin–orbit coupling or a Hubbard U. VASP gives the energies, forces and stresses, and our own optimiser moves the atoms and the cell, with the stress corrected for the finite cutoff."}, "values": {"volume_Å3_per_atom": 25.55, "density_g_per_cm3": 5.85, "formation_energy_eV_per_atom": -2.07, "band_gap_eV": 1.85, "least_direct_gap_eV": 1.93, "magnetic_order": "none"}, "structure": {"cell": {"a": 15.291, "b": 13.447, "c": 18.884}, "sites": [["Cs", "8f", 0, 0.088, 0.0917], ["Lu", "8c", 0.25, 0.25, 0], ["Lu", "8d", 0.3763, 0, 0], ["Lu", "8f", 0, 0.097, 0.6758], ["Lu", "16g", 0.127, 0.1744, 0.3265], ["Lu", "16g", 0.2424, 0.0793, 0.8412], ["S", "8e", 0.25, 0.263, 0.25], ["S", "8f", 0, 0.0741, 0.4097], ["S", "8f", 0, 0.2364, 0.2453], ["S", "16g", 0.1264, 0.1612, 0.5825], ["S", "16g", 0.1267, 0.1727, 0.9167], ["S", "16g", 0.129, 0.0018, 0.7454], ["S", "16g", 0.2453, 0.0864, 0.4174]], "relaxed_in": "rVV10", "starting_structure": "a measured one from the Crystallography Open Database", "before_relaxation": {"space_group": "Cmce", "cell": {"a": 15.228, "b": 13.357, "c": 18.777}, "sites": [["Cs", "8f", 0, 0.0896, 0.0911], ["Lu", "8c", 0.25, 0.25, 0], ["Lu", "8d", 0.3768, 0, 0], ["Lu", "8f", 0, 0.0969, 0.6758], ["Lu", "16g", 0.1271, 0.1743, 0.3265], ["Lu", "16g", 0.2432, 0.0795, 0.8411], ["S", "8e", 0.25, 0.2638, 0.25], ["S", "8f", 0, 0.0742, 0.4089], ["S", "8f", 0, 0.2363, 0.246], ["S", "16g", 0.1264, 0.1603, 0.5821], ["S", "16g", 0.1277, 0.1727, 0.9165], ["S", "16g", 0.1295, 0.0023, 0.7449], ["S", "16g", 0.2438, 0.0862, 0.4177]]}}, "measured": ["Measured at an unlisted temperature: a = 15.228 Å, b = 13.357 Å and c = 18.777 Å (Lin et al., Inorganic Chemistry, 2012; COD 4328906). The relaxed volume is 1.7% larger. In the measured cell, the relaxed fractional coordinates put every atom within 0.03 Å of its measured place."], "notes_on_the_results": {"notes": ["Relaxed CsLu₇S₁₁: space group Cmce, 76 atoms in the primitive cell, 25.55 Å³ per atom, 5.85 g/cm³", "Neighbours: Cs has 11 S at 3.52 to 4.01 Å. Lu1, Lu2, Lu3, Lu4 and Lu5 have 6 S at 2.60 to 2.84 Å [LuS₆ octahedron, angles 83 to 99°]. S1 has 4 Lu (2 at 2.65 and 2 at 2.73 Å). S2 has 5 Lu (2 at 2.73, 1 at 2.81 and 2 at 2.84 Å). S3 has 3 Lu (1 at 2.60 and 2 at 2.61 Å) and 1 Cs at 3.52 Å. S4, S6 and S7 have 4 Lu at 2.66 to 2.76 Å and 1 Cs at 3.85 to 3.90 Å. S5 has 3 Lu (1 at 2.60 and 2 at 2.67 Å) and 2 Cs at 4.00 and 4.01 Å. The shortest Lu–Lu distance is 3.45 Å.", "Formation energy: −2.070 eV per atom, from bcc Cs (space group Im-3m), hcp Lu (space group P6_3/mmc) and orthorhombic S₈ (space group Fddd).", "Magnetism: no moments survive from a start with parallel spins.", "Band gap (rVV10): 1.85 eV, indirect, from Γ to the zone-boundary point k = (1, 0, 0). The least direct gap is 1.93 eV, at the zone-boundary point k = (1, 0, 0). Here k is in the reciprocal axes of the conventional cell."]}, "run_times": {"this_calculation": ["The learned potential PET-MAD, first guess at the structure, which DFT may not use (76 atoms): 10 s on 4 vCPUs (Intel Xeon).", "VASP, rVV10 single point, 2 runs (76 atoms): 33 min (16 k-points) and 34 min (4 k-points, spin-polarised, light settings) on 32 vCPUs (AMD EPYC).", "The learned potential PET-OMat, finite-difference Hessian to precondition DFT's relaxation (76 atoms): 16 s on 4 vCPUs (Intel Xeon).", "VASP, rVV10 relaxation (76 atoms, 4 k-points, 4 steps): 55 min on 32 vCPUs (AMD EPYC).", "VASP, rVV10 single point with band energies (76 atoms, 8 k-points, bands at 20 k-points): 68 min on 32 vCPUs (AMD EPYC).", "Together these used 102 vCPU-hours."]}}